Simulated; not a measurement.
{"formula": "SrCaGa2Al2", "space_group": "P-3m1", "property": "electric field gradients and quadrupole couplings", "method": {"name": "r²SCAN", "program": "dft", "known_error": "In our tests on 74 crystals, none a known magnet or with a U, 83 quadrupole couplings lay typically 10% from the measured ones, but small ones can be far off, and in four salts with nearly degenerate d orbitals Fe's Mössbauer splittings were mostly 1.6 to 3 times too large."}, "notes": ["The gradients are for atoms at rest. Vzz is the tensor's principal value of largest size. A coupling is the size of eQVzz/h, for the isotope's tabulated quadrupole moment Q (Stone, IAEA, INDC(NDS)-0833, 2021).", "The gradients are those of the magnetic state, whose order, uneven filling of the orbitals or slight distortion can give a site a gradient or an asymmetry that the structure's symmetry forbids. Where it makes a site's atoms differ, the largest is given. An NQR line leaves out the hyperfine field of that order, which would split it."], "caution": "Some of these results are doubtful; see the notes after them.", "structure": {"cell": {"a": 4.374, "c": 9.08}, "sites": [["Sr", "1a", 0, 0, 0], ["Ca", "1b", 0, 0, 0.5], ["Ga", "2d", "1/3", "2/3", 0.264], ["Al", "2d", "1/3", "2/3", 0.7364]], "relaxed_in": "r²SCAN", "starting_structure": "a calculated one from the Alexandria database"}, "values": {"sites": {"Sr": {"Vzz_1e21_V_per_m2": -0.62, "asymmetry": 0.0, "isotope": "87Sr", "quadrupole_coupling_size_MHz": 4.54, "highest_NQR_line_MHz": 0.757}, "Ca": {"Vzz_1e21_V_per_m2": 0.0}, "Ga": {"Vzz_1e21_V_per_m2": 6.59, "asymmetry": 0.0, "isotope": "69Ga", "quadrupole_coupling_size_MHz": 27.3, "highest_NQR_line_MHz": 13.6}, "Al": {"Vzz_1e21_V_per_m2": 2.56, "asymmetry": 0.0, "Vzz_axis": "along c", "isotope": "27Al", "quadrupole_coupling_size_MHz": 9.07, "highest_NQR_line_MHz": 2.72}}}, "ground_state": {"method": "r²SCAN", "program": "dft", "energy_above_hull_meV_per_atom": 31, "magnetic_order": "ferrimagnetic"}, "notes_on_the_results": {"notes": ["By Löwdin's projections, Al's p orbital along the axis of Vzz holds 0.74 electrons, and the two across it 0.75 each on average. These counts move charge from anions to cations, so they compare only between sites with like neighbours, and to about 0.03 electron. In our tests an imbalance of under 0.2 electron followed the gradient poorly.", "At Ca, Vzz is under 0.005 in size, and is counted as zero.", "At Sr and Ga, a coarser mesh of k-points may change the gradient by up to a quarter, or by 0.04 × 10²¹ V/m² where it is small.", "The remaining notes are on the crystal's structure and ground state.", "DFT often gives a metal weak moments that the real one lacks, so this one's may not be real."]}, "run_times": {"this_property": ["r²SCAN single point with electric field gradients, 2 runs (6 atoms, spin-polarised): 25 s (1,575 k-points) and 31 s (3,087 k-points) on 16 vCPUs (AMD EPYC).", "r²SCAN single point (6 atoms, 726 k-points, spin-polarised): 39 s on 4 vCPUs (AMD EPYC).", "Together these used 18 vCPU-minutes."]}}